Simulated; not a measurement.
{"formula": "Gd5Rh3", "space_group": "P6_3/mcm", "property": "orbital make-up of the electronic states", "method": {"name": "r²SCAN, with Löwdin's projections of the states", "program": "our DFT code", "known_error": "In our tests on 61 crystals, our DFT code and VASP agreed within 0.05 eV on a centre and 1 point on a share nine times in ten, but another choice of orbitals often changes a share by 10 to 60% of itself, and typically moves a centre by 0.1 eV, or by 0.3 for an early metal's d and 0.7 for a metal's p."}, "notes": ["Our DFT code projects the states on free atoms' orbitals, made orthogonal by Löwdin's method, and our own script averages over energy, so counts and shares are approximate.", "A shell's centre is the mean energy of the middle 80% of its filled states, over all its element's atoms, and its marks are the means around their 10% and 90% points. Its count includes its share of the bonds, so a formally empty shell has one too.", "r²SCAN puts Gd's filled 4f states about 3 eV too high, and its empty ones too low.", "Energies are from the Fermi level, and states are counted down to −12 eV, or −17 for Gd 5d. A shell may have gaps between its marks, so its centre is a mean and needn't be a level. Weight in a distant band can pull a mark far out, and the centre too.", "Densities of states are of both spins, and are converged to about 5%, except beside narrow peaks and in dips. Those at the Fermi level are averaged over about 0.1 eV, so beside a steep edge they take in its tail.", "The rest of the states lies in shells that aren't named, such as most elements' outer s, or in no orbital, as between the atoms. Most metals' empty p shells aren't projected on, so their neighbours' counts and shares take in part of that weight.", "The d shell of Gd is wide enough to take in part of the neighbours' states, so its weight in the filled states and at the Fermi level can be too high.", "These states are calculated without spin–orbit coupling, which would split Gd 4f.", "The remaining notes are on the crystal's structure and ground state.", "r²SCAN can choose the wrong magnetic order in a metal."], "caution": "The crystal's structure or ground state is in some doubt; see the notes after the results.", "structure": {"cell": {"a": 8.283, "c": 6.416}, "sites": [["Gd", "4d", "1/3", "2/3", 0], ["Gd", "6g", 0.2536, 0, 0.25], ["Rh", "6g", 0.6063, 0, 0.25]], "relaxed_in": "r²SCAN", "starting_structure": "a calculated one from the Open Quantum Materials Database"}, "values": {"filled_shells": {"Gd 5d": {"electrons_per_atom": 2.0, "centre_eV": -2.13, "lower_mark_eV": -3.5, "upper_mark_eV": -0.3}, "Gd 4f": {"electrons_per_atom": 7.0, "centre_eV": -5.34, "lower_mark_eV": -5.5, "upper_mark_eV": -5.2}, "Rh 4d": {"electrons_per_atom": 8.4, "centre_eV": -2.51, "lower_mark_eV": -3.3, "upper_mark_eV": -1.6}}, "states_at_the_fermi_level_per_eV_per_atom": 0.59, "mean_states_per_eV_per_atom_in_ranges_from_the_fermi_level": {"−1.5 to 0 eV": 0.57, "−0.3 to 0 eV": 0.62, "0 to 0.3 eV": 0.65, "0 to 1.5 eV": 1.17}, "shares_at_the_fermi_level_percent": {"Gd 5d": 67, "Rh 4d": 14, "Gd 4f": 2, "the rest": 17}, "states_at_the_fermi_level_per_eV_per_atom_of_its_element": {"Gd 5d": 0.64, "Gd 4f": 0.019, "Rh 4d": 0.22}}, "ground_state": {"method": "r²SCAN", "program": "our DFT code", "energy_above_hull_meV_per_atom": 20, "magnetic_order": "ferromagnetic", "kind_of_order_is_decided_in_this_method": false}, "notes_on_the_results": {"notes": ["Within 1.5 eV of the Fermi level the density of states, per eV and atom and averaged over about 0.1 eV, is highest (3.37) at the upper end of that range. Within 1.5 eV of the Fermi level it is lowest (0.45) at −0.80 eV.", "The remaining notes are on the crystal's structure and ground state.", "The magnetic order is undecided, since the lowest states are too close to rank with confidence."]}, "run_times": {"this_property": ["Our DFT code, r²SCAN single point with density of states (16 atoms, 150 k-points, 810-point k-mesh for the density of states, spin-polarised): 1.7 min on 16 vCPUs (AMD EPYC)."]}}